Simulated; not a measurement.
{"formula": "Ce2Mn3Cu9As7", "space_group": "P-6", "property": "altermagnetism and spin splitting", "method": {"name": "r²SCAN", "program": "dft", "known_error": "Its classing of a given order agreed with a second analysis for all 137 antiferromagnets in our tests, so it is as sure as the calculated order and structure."}, "notes": ["The remaining notes are on the crystal's structure and ground state.", "r²SCAN leaves the 4f electron of trivalent Ce at the Fermi level, which can make an insulator a metal. A partly filled 4f shell has several states in r²SCAN, and a calculation can end in one that is up to 0.1 eV per atom above the lowest.", "r²SCAN can give a metal moments that are too large, or that the real one lacks, and can choose the wrong order."], "caution": "The crystal's structure or ground state is in some doubt; see the notes after the results.", "values": {"is_altermagnet": false, "largest_spin_moment_within_a_sphere_μB": 4.09}, "structure": {"cell": {"a": 9.903, "c": 3.993}, "sites": [["Ce", "1a", 0, 0, 0], ["Ce", "1d", "1/3", "2/3", 0.5], ["Mn", "3j", 0.4429, 0.2085, 0], ["Cu", "3j", 0.0845, 0.7018, 0], ["Cu", "3k", 0.0321, 0.2811, 0.5], ["Cu", "3k", 0.5063, 0.4542, 0.5], ["As", "1f", "2/3", "1/3", 0.5], ["As", "3j", 0.0833, 0.4488, 0], ["As", "3k", 0.2471, 0.2157, 0.5]], "relaxed_in": "r²SCAN", "starting_structure": "a measured one from the Crystallography Open Database"}, "ground_state": {"method": "r²SCAN", "program": "dft", "energy_above_hull_meV_per_atom": 26, "magnetic_order": "antiferromagnetic"}, "notes_on_the_results": {"notes": ["In the calculated order, Mn spins are parallel out to 3.33 Å, and opposed in all of the Mn–Mn pairs at 3.99 Å and in all at 5.20 Å. In the calculated order, Ce spins are opposed in all of the Ce1–Ce1 pairs at 3.99 Å and in all of the Ce2–Ce2 pairs at 3.99 Å. An element's sites are numbered as they come in the structure. The real crystal's pattern can be another.", "It isn't an altermagnet, since a translation takes one spin's atoms to the other's, which makes the two spins' bands the same at every k-point. None of the orders that were searched is one.", "The remaining notes are on the crystal's structure and ground state.", "The ground state's bands, in r²SCAN, touch or overlap only slightly, and that functional can close a real gap."]}}